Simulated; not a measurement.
{"formula": "Cu2InAlSeS3", "space_group": "P1", "property": "Raman spectrum", "method": {"name": "harmonic modes at Γ, from force constants, Born charges and Raman tensors by perturbation theory in r²SCAN, with Placzek's formula for a powder's areas at 532 nm and 300 K, off resonance", "program": "The DFT code, with our own scripts for the modes, their symmetries and their areas", "known_error": "In our tests on 40 insulators, half of 110 measured Raman lines were met within 1.4%, and nine in ten within 7%; the line of largest area was the one that is measured strongest in 8 of 10 crystals (whose spectra we took from memory), and no efficiency was set against a measured one."}, "notes": ["Strongest means of largest area. Widths aren't calculated, and a narrow line may stand taller.", "Only a few kinds of bond are examined in naming a mode's motion, so it may also stretch others.", "The remaining notes are on the crystal's structure and ground state.", "r²SCAN puts Cu's and Ag's filled d levels too high, so such a compound's gap is typically 0.6 to 1.1 eV too narrow, and can close."], "caution": "Some of these results are doubtful; see the notes after them.", "structure": {"cell": {"a": 5.475, "b": 5.48, "c": 6.693, "alpha": 113.85, "beta": 114.16, "gamma": 90.2}, "sites": [["Cu", "1a", 0, 0, 0], ["Cu", "1a", 0.2052, 0.7333, 0.4714], ["In", "1a", 0.7319, 0.26, 0.4843], ["Al", "1a", 0.4743, 0.516, 0.9921], ["Se", "1a", 0.5916, 0.1204, 0.7517], ["S", "1a", 0.1283, 0.6495, 0.753], ["S", "1a", 0.3371, 0.392, 0.2228], ["S", "1a", 0.8527, 0.8568, 0.2224]], "relaxed_in": "r²SCAN", "starting_structure": "a calculated one from the Open Quantum Materials Database"}, "values": {"lines_allowed_by_symmetry": 21, "strongest_line_cm-1": 286, "strongest_line_percent_of_area": 27, "strongest_line_efficiency_1e-9_per_cm_per_sr": 3600, "total_efficiency_1e-9_per_cm_per_sr": 13000, "lines": [{"frequency_cm-1": 69, "symmetry": "A", "area_percent_of_strongest": 5, "kinetic_energy_and_motion": "Cu 62%, In 17%"}, {"frequency_cm-1": 73, "symmetry": "A", "area_percent_of_strongest": 2, "kinetic_energy_and_motion": "Cu 67%"}, {"frequency_cm-1": 85, "symmetry": "A", "area_percent_of_strongest": "<1", "kinetic_energy_and_motion": "Cu 45%, In 40%"}, {"frequency_cm-1": 97, "symmetry": "A", "area_percent_of_strongest": 1, "kinetic_energy_and_motion": "Cu 49%, In 22%, Se 19%"}, {"frequency_cm-1": 104, "symmetry": "A", "area_percent_of_strongest": 1, "kinetic_energy_and_motion": "Cu 71%"}, {"frequency_cm-1": 107, "symmetry": "A", "area_percent_of_strongest": 1, "kinetic_energy_and_motion": "Cu 47%, In 31%"}, {"frequency_cm-1": 146, "symmetry": "A", "area_percent_of_strongest": 16, "kinetic_energy_and_motion": "Cu 50%, Se 34%"}, {"frequency_cm-1": 166, "symmetry": "A", "area_percent_of_strongest": 27, "kinetic_energy_and_motion": "Cu 41%, Se 30%"}, {"frequency_cm-1": 177, "symmetry": "A", "area_percent_of_strongest": 11, "kinetic_energy_and_motion": "Se 31%, Cu 30%, S 20%"}, {"frequency_cm-1": 204, "symmetry": "A", "area_percent_of_strongest": 5, "kinetic_energy_and_motion": "S 34%, Al 21%, Cu 18%"}, {"frequency_cm-1": 218, "symmetry": "A", "area_percent_of_strongest": 70, "kinetic_energy_and_motion": "Se 64%, In 21%"}, {"frequency_cm-1": 256, "symmetry": "A", "area_percent_of_strongest": 20, "kinetic_energy_and_motion": "S 76%; stretches Cu–S"}, {"frequency_cm-1": 263, "symmetry": "A", "area_percent_of_strongest": 17, "kinetic_energy_and_motion": "S 81%; stretches Cu–S"}, {"frequency_cm-1": 274, "symmetry": "A", "area_percent_of_strongest": 7, "kinetic_energy_and_motion": "S 93%; stretches Cu–S"}, {"frequency_cm-1": 286, "symmetry": "A", "area_percent_of_strongest": 100, "kinetic_energy_and_motion": "S 76%"}, {"frequency_cm-1": 305, "symmetry": "A", "area_percent_of_strongest": 29, "kinetic_energy_and_motion": "S 84%"}, {"frequency_cm-1": 316, "symmetry": "A", "area_percent_of_strongest": 35, "kinetic_energy_and_motion": "S 76%"}, {"frequency_cm-1": 327, "symmetry": "A", "area_percent_of_strongest": 20, "kinetic_energy_and_motion": "S 87%"}, {"frequency_cm-1": 381, "symmetry": "A", "area_percent_of_strongest": "<1", "kinetic_energy_and_motion": "Al 56%, S 40%; stretches Al–S"}, {"frequency_cm-1": 417, "symmetry": "A", "area_percent_of_strongest": 1, "kinetic_energy_and_motion": "Al 59%, S 41%; stretches Al–S"}, {"frequency_cm-1": 422, "symmetry": "A", "area_percent_of_strongest": 1, "kinetic_energy_and_motion": "Al 58%, S 42%; stretches Al–S"}], "optical_modes_by_where_symmetry_allows_them": {"Raman and infrared": "21A"}, "mean_electronic_permittivity": 7.28}, "ground_state": {"method": "r²SCAN", "program": "dft", "energy_above_hull_meV_per_atom": 25, "magnetic_order": "none"}, "notes_on_the_results": {"notes": ["The line at 218 cm⁻¹ is 70% as strong as the strongest, so the calculation's error could make them change places.", "In the vibration at 286 cm⁻¹, with the largest move of an atom taken as 0.1 Å, the first-order changes of length include +0.03 Å for Al–S (2.27 to 2.28 Å long), −0.08 to 0.00 Å for Cu–S (2.29 to 2.33 Å long, and changing most at 2.30), +0.09 Å for Al–Se (2.39 Å long), +0.01 to +0.08 Å for In–S (2.48 to 2.49 Å long) and −0.02 Å for In–Se (2.57 Å long).", "For the three strongest lines, the sites with at least 15% of the kinetic energy are: S1 (33%), S2 (27%) and S3 (16%) in the A line at 286 cm⁻¹; Se (64%) and In (21%) in the A line at 218 cm⁻¹; S1 (40%) and S2 (28%) in the A line at 316 cm⁻¹. An element's sites are numbered in the structure's order.", "With a least direct gap of only 1.03 eV in r²SCAN, the Raman strengths are rough, and in our test a gap of 1.2 eV gave ZnO the wrong strongest line. They grow fast as a gap narrows, so any error in the gap shows in them, and a laser of 2.33 eV that is near the real gap, or above it, gives other strengths, by resonance.", "Polar modes are given at their transverse frequencies, with only the Raman area that is scattered within about 15 cm⁻¹ of those. Their longitudinal and oblique waves scatter at other frequencies, up to 447 cm⁻¹, and are left out of the lines, the total and the shares.", "A separate calculation of its harmonic spectrum, by frozen waves, found no imaginary mode at its own wavevectors."]}, "run_times": {"this_property": ["r²SCAN DFPT Γ-point phonons, permittivity and Born charges with their ground state (8 atoms, 150 k-points, 448-point k-mesh for the density and further k-points of its own for the field's response): 2.3 min on 16 vCPUs (AMD EPYC).", "r²SCAN DFPT Raman tensors and χ⁽²⁾ with their ground state (8 atoms, 100 k-points, 800-point k-mesh for the density and further k-points of its own for the field's response): 19 min on 16 vCPUs (AMD EPYC).", "Together these used 5.7 vCPU-hours."]}}